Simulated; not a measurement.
{"formula": "Tl2Pb2InBr7", "space_group": "Imm2", "property": "relaxed structure and formation energy", "method": {"name": "r²SCAN+rVV10", "program": "dft"}, "notes": ["A learned potential took the relaxation's first steps, and DFT finished it. No distortion of lower symmetry was looked for, except any that an order of spins or orbitals brings, so the crystal may be unstable against one.", "The values with spin–orbit coupling rest on a further run, with no atom moved. All the others leave it out. In our tests on four compounds of Pb, formation energies lay 0.12 eV per atom below measured enthalpies on average without the coupling, and 0.03 below with it.", "The hull is built from a list of measured and predicted phases of these elements, in the same method. Most of those were relaxed by a learned potential and then loosely by DFT, which in a few left the potential's cell as it was.", "Without spin–orbit coupling, which lowers free atoms of Tl, Pb, Bi and Po, the cohesive energy is too high.", "A label such as Br1 counts that element's sites, in the structure's order.", "The formation energy is relative to hcp Tl, fcc Pb, fcc In and solid Br₂.", "Our list of phases has no other structure of this formula, so none was compared.", "Without spin–orbit coupling, the gap in r²SCAN+rVV10 of a halide of Tl or Pb is typically about 10% too narrow.", "With spin–orbit coupling a gap in r²SCAN+rVV10 is usually too narrow, so it needn't be nearer the real one than the gap without."], "caution": "Some of these results are doubtful; see the notes after them.", "values": {"formation_energy_eV_per_atom": -0.875, "energy_above_hull_meV_per_atom": 109, "cohesive_energy_eV_per_atom": 2.87, "band_gap_eV": 2.51, "gap_is_direct": false, "least_direct_gap_eV": 2.97, "density_g_per_cm3": 5.48, "volume_Å3_per_atom": 37.84, "magnetic_order": "none", "formation_energy_with_spin_orbit_eV_per_atom": -0.802, "band_gap_with_spin_orbit_eV": 1.93, "least_direct_gap_with_spin_orbit_eV": 2.33, "dimensions_of_bonding": 3, "is_polar": true, "nearest_neighbours_Å": {"Pb–Br": 2.83, "Tl–Br": 3.23, "In–Br": 3.37}, "neighbours": {"Tl": "7 Br at 3.23 to 3.64 Å", "Pb": "5 Br (1 at 2.83, 3 at 2.97 and 1 at 3.02 Å) [PbBr₅ trigonal bipyramid]", "In": "8 Br (2 at 3.37, 4 at 3.46 and 2 at 3.65 Å)", "Br1": "2 Pb at 2.97 Å (146° apart) and 2 In at 3.37 Å", "Br2": "2 Pb at 2.97 Å (119° apart), 2 Tl at 3.58 Å and 1 In at 3.65 Å", "Br3": "1 Pb at 3.02 Å and 4 Tl (2 at 3.23, 1 at 3.25 and 1 at 3.64 Å)", "Br4": "1 Pb at 2.83 Å, 1 Tl at 3.37 Å and 2 In at 3.46 Å"}, "shortest_distances_of_other_pairs_Å": {"Tl–Pb": 3.83}, "lowest_mixture_of_other_formulas": [{"formula": "TlPb2Br5", "space_group": "P2_1/c", "share_of_atoms": 0.533, "formation_energy_eV_per_atom": -1.051, "structure_is_from": "the Materials Project"}, {"formula": "Tl3PbBr5", "space_group": "P2_12_12_1", "share_of_atoms": 0.3, "formation_energy_eV_per_atom": -1.0, "structure_is_from": "the Materials Project"}, {"formula": "InBr", "space_group": "Cmcm", "share_of_atoms": 0.167, "formation_energy_eV_per_atom": -0.741, "structure_is_from": "the Materials Project"}], "energy_above_that_mixture_meV_per_atom": 109}, "structure": {"cell": {"a": 5.12, "b": 26.04, "c": 6.812}, "sites": [["Tl", "4d", 0, 0.2977, 0], ["Pb", "4d", 0, 0.391, 0.5655], ["In", "2a", 0, 0, 0.5147], ["Br", "2b", 0, 0.5, 0.6932], ["Br", "4d", 0, 0.1259, 0.2782], ["Br", "4d", 0, 0.2777, 0.4708], ["Br", "4d", 0, 0.4199, 0.1646]], "relaxed_in": "r²SCAN+rVV10", "before_relaxation": {"source": "a calculated one from the Alexandria database", "space_group": "Imm2", "cell": {"a": 5.989, "b": 27.068, "c": 6.532}, "sites": [["Tl", "4d", 0, 0.2744, 0], ["Pb", "4d", 0, 0.3919, 0.4714], ["In", "2a", 0, 0, 0.3041], ["Br", "2b", 0, 0.5, 0.5748], ["Br", "4d", 0, 0.1018, 0.0341], ["Br", "4d", 0, 0.2784, 0.5007], ["Br", "4d", 0, 0.393, 0.034]]}}, "notes_on_the_results": {"notes": ["The crystal's relaxation moved far from the starting structure.", "Through its 7 Br, Tl shares a face with 1 Pb, edges with 6 Tl, 1 Pb and 2 In, and corners with 2 Tl and 4 Pb. Through its 5 Br, Pb shares a face with 1 Tl, edges with 1 Tl and 2 In, and corners with 4 Tl, 3 Pb (Pb–Br–Pb 119 to 146°) and 2 In. Through its 8 Br, In shares faces with 2 In, edges with 4 Tl and 4 Pb, and corners with 4 Pb.", "No moments survive from a start with parallel spins.", "The band gap is indirect, from a point near k = (0.47, 0.14, 0) to the zone-boundary point k = (0, 0.5, 0.5). The least direct gap lies at a point near k = (0.14, 0.5, 0.5). Here k is in the reciprocal axes of the conventional cell."], "on_the_method": {"known_error": "On compounds with a large volume per atom in our tests, it missed measured formation enthalpies by 0.06 eV per atom and volumes by 1.7% on average. Its competing phases and elements may have used any of our builds. Put on one zero, their energies agreed within 0.13 meV per atom in nine of ten, but about one magnetic run in fifty ended in another state."}}, "run_times": {"relaxation_and_ground_state": ["The learned potential PET-MAD, first guess at the structure, which DFT may not use (12 atoms): 15 s on 4 vCPUs (AMD EPYC).", "r²SCAN+rVV10 single point, 2 runs (12 atoms): 15 s (15 k-points) and 27 s (24 k-points, spin-polarised) on 4 vCPUs (Intel Xeon).", "r²SCAN+rVV10 relaxation, 3 runs (12 atoms): from 8 s (25 k-points, 2 steps) to 48 s (24 k-points, 13 steps) on 16 vCPUs (Intel Xeon), summing to 65 s.", "r²SCAN+rVV10 single point with band energies, 2 runs (12 atoms, 25 k-points): 9 s (bands at 37 k-points) and 12 s (bands at 24 k-points) on 16 vCPUs (Intel Xeon).", "r²SCAN+rVV10 single point with band energies, 2 runs (12 atoms, 25 k-points, bands at 11 k-points): 17 to 21 s each on 4 vCPUs (Intel Xeon).", "r²SCAN+rVV10+SOC single point with band energies, 2 runs (12 atoms, 15 k-points): 26 s (bands at 13 k-points) and 42 s (with a search for the band edges over many further k-points) on 16 vCPUs (Intel Xeon).", "Together these used 47 vCPU-minutes."]}}